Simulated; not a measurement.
{"series": "The resistance of grain boundaries in NiSi2 (fluorite): symmetric tilt about [1-10]", "what_changes": "the tilt angle, which is 0° on (001). A member keeps its usual name, which may be another description of the same boundary.", "about": "These values are gathered from the members' own records, and the series may have further members that aren't given here. A pair of members is compared in the methods that have both. The methods disagree on it if two put it in opposite orders, each by more than any stated margin, and it's otherwise too close to tell if one is within that margin. Signs are counted likewise. A percentage is null where the mean size is within the margin. Agreement between methods doesn't show that they're right.", "quantities": [{"quantity": "the specific resistance at 300 K, in fΩ m²", "methods_and_checks": ["Landauer transmission from plane-wave DFT, in r²SCAN, PBEsol and LAK (the meta-GGA of Lebeda, Aschebrock and Kümmel), across one flat, ordered boundary that r²SCAN relaxed from potentials' proposals. The resistance leaves out the perfect crystals' ballistic one. We found no usable measurement of the resistance of a boundary or fault in such a compound. On elemental metals' clean boundaries this method missed its lab check, as in earlier studies, since real polycrystals resisted up to several times as much."], "members": [{"member": "Σ83 (119)[1-10] symmetric tilt boundary, at 17.9°", "note": "In the transmission's longer slab r²SCAN leaves a force of 0.13 eV/Å on a relaxed atom.", "r²SCAN": 4.3, "PBEsol": 3.55, "LAK": 4.74}, {"member": "Σ51 (117)[1-10] symmetric tilt boundary, at 22.8°", "note": "Few or none of the search's random starts led straight to this form, so a lower one may well exist. The bicrystal in which it was searched was distorted even in its grains' middles, so thicker grains may have another form. In the transmission's longer slab r²SCAN leaves a force of 0.12 eV/Å on a relaxed atom.", "r²SCAN": 5.61, "PBEsol": 4.79, "LAK": 5.98}, {"member": "Σ27 (115)[1-10] symmetric tilt boundary, at 31.6°", "note": "In the transmission's longer slab r²SCAN leaves a force of 0.10 eV/Å on a relaxed atom.", "r²SCAN": 4.11, "PBEsol": 3.44, "LAK": 4.48}, {"member": "Σ9 (114)[1-10] symmetric tilt boundary, at 38.9°", "note": "Few or none of the search's random starts led straight to this form, so a lower one may well exist.", "r²SCAN": 4.45, "PBEsol": 3.74, "LAK": 4.92}, {"member": "Σ11 (113)[1-10] symmetric tilt boundary, at 50.5°", "r²SCAN": 3.02, "PBEsol": 2.4, "LAK": 3.69}, {"member": "Σ67 (337)[1-10] symmetric tilt boundary, at 62.4°", "note": "Few or none of the search's random starts led straight to this form, so a lower one may well exist. The bicrystal in which it was searched was distorted even in its grains' middles, so thicker grains may have another form.", "r²SCAN": 2.6, "PBEsol": 2.24, "LAK": 2.92}, {"member": "Σ3 (112)[1-10] symmetric tilt boundary, at 70.5°", "r²SCAN": 2.03, "PBEsol": 1.8, "LAK": 2.19}, {"member": "Σ43 (335)[1-10] symmetric tilt boundary, at 80.6°", "r²SCAN": 3.6, "PBEsol": 2.88, "LAK": 4.25}, {"member": "Σ17 (223)[1-10] symmetric tilt boundary, at 86.6°", "note": "Few or none of the search's random starts led straight to this form, so a lower one may well exist. The bicrystal in which it was searched was distorted even in its grains' middles, so thicker grains may have another form.", "r²SCAN": 3.84, "PBEsol": 3.09, "LAK": 4.43}, {"member": "Σ3 (111)[1-10] symmetric tilt boundary, at 109.5°", "r²SCAN": 4.64, "PBEsol": 3.8, "LAK": 5.23}, {"member": "Σ59 (553)[1-10] symmetric tilt boundary, at 134.0°", "r²SCAN": 3.49, "PBEsol": 2.99, "LAK": 3.87}, {"member": "Σ9 (221)[1-10] symmetric tilt boundary, at 141.1°", "r²SCAN": 2.45, "PBEsol": 2.34, "LAK": 2.66}, {"member": "Σ19 (331)[1-10] symmetric tilt boundary, at 153.5°", "r²SCAN": 1.99, "PBEsol": 1.84, "LAK": 2.13}, {"member": "Σ51 (551)[1-10] symmetric tilt boundary, at 163.9°", "note": "In the transmission's longer slab r²SCAN leaves a force of 0.12 eV/Å on a relaxed atom.", "r²SCAN": 1.89, "PBEsol": 1.6, "LAK": 2.12}], "agreement": {"margin": 0.02, "all methods": {"on_each_member's_sign": {"agree": 14, "disagree": 0}, "on_each_pair's_order": {"agree": 87, "disagree": 3, "too_close_to_tell": 1}}, "PBEsol against r²SCAN": {"on_each_member's_sign": {"agree": 14, "disagree": 0}, "on_each_pair's_order": {"agree": 88, "disagree": 3}, "mean_difference": -0.537, "mean_absolute_difference_as_percent_of_the_mean_size": 15.7, "mean_absolute_difference_in_changes_between_members_as_percent_of_their_mean_size": 22.3}, "LAK against r²SCAN": {"on_each_member's_sign": {"agree": 14, "disagree": 0}, "on_each_pair's_order": {"agree": 90, "disagree": 0, "too_close_to_tell": 1}, "mean_difference": 0.399, "mean_absolute_difference_as_percent_of_the_mean_size": 11.6, "mean_absolute_difference_in_changes_between_members_as_percent_of_their_mean_size": 15.7}}}]}